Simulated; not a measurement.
{"formula": "K2Se", "space_group": "Fm-3m", "property": "relaxed structure and ground state", "method": {"name": "PBE+D3", "program": "dft", "in_general": "The crystal is relaxed with density functional theory in a plane-wave PAW code, using PBE+D3, with spin. That is PBE, a GGA functional, with the D3(BJ) correction for dispersion forces. DFT starts from a learned potential's guess (PET-MAD or PET-OMat) where that lies near the starting structure, and from the starting structure too where the guess goes far. A few collinear magnetic orders are tried wherever a moment survives, and the relaxation keeps the starting symmetry unless such an order lowers it. All this is at 0 K, for perfectly ordered crystals, without zero-point energy, spin–orbit coupling or a Hubbard U."}, "values": {"volume_Å3_per_atom": 36.69, "density_g_per_cm3": 2.37, "formation_energy_eV_per_atom": -1.135, "band_gap_eV": 2.21, "least_direct_gap_eV": 2.37, "magnetic_order": "none"}, "structure": {"cell": {"a": 7.607}, "sites": [["K", "8c", 0.25, 0.25, 0.25], ["Se", "4a", 0, 0, 0]], "relaxed_in": "PBE+D3", "starting_structure": "a measured one from the Crystallography Open Database", "before_relaxation": {"space_group": "Fm-3m", "cell": {"a": 7.676}, "sites": [["K", "8c", 0.25, 0.25, 0.25], ["Se", "4a", 0, 0, 0]]}}, "measured": ["Measured at an unlisted temperature: a = 7.676 Å (Zintl et al., Zeitschrift für Elektrochemie und angewandte physikalische Chemie 40, 588, 1934; COD 1011376). Cells that old were often given in kX units, and so may be 0.2% too short. The relaxed volume is 2.7% smaller."], "notes_on_the_results": {"notes": ["Relaxed K₂Se: space group Fm-3m, 3 atoms in the primitive cell, 36.69 Å³ per atom, 2.37 g/cm³", "Neighbours: K has 4 Se at 3.29 Å [KSe₄ tetrahedron]. Se has 8 K at 3.29 Å [SeK₈ cube]. The shortest K–K distance is 3.80 Å.", "Formation energy: −1.135 eV per atom, from bcc K (space group Im-3m) and trigonal Se (space group P3_121).", "Magnetism: no moments survive from a start with parallel spins.", "Band gap (PBE+D3): 2.21 eV, indirect, from X to Γ. The least direct gap is 2.37 eV, at Γ."]}, "run_times": {"this_calculation": ["PBE+D3 single point (3 atoms, 5×5×5 k-mesh, spin-polarised): 3 s on 4 vCPUs (Intel Xeon).", "PBE+D3 relaxation, 2 runs (3 atoms): 2 s (7×7×7 k-mesh, 2 steps) and 4 s (5×5×5 k-mesh, 5 steps) on 4 vCPUs.", "PBE+D3 single point with band energies, 2 runs (3 atoms, 5×5×5 k-mesh): 2 s (bands at 30 k-points) and 3 s (bands at 5 k-points) on 4 vCPUs (Intel Xeon).", "s-dftd3, D3 dispersion energies at several volumes (3 atoms): 1 s on 4 vCPUs (AMD EPYC).", "Together these used 60 vCPU-seconds."]}}